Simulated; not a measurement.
{"formula": "C34H26Co2N8O10", "space_group": "P-1", "property": "relaxed structure and formation energy", "method": {"name": "r²SCAN+rVV10", "program": "dft", "known_error": "On molecular and organic crystals with hydrogen in our tests, none with a Hubbard U, it put 14 formation energies 0.1 eV per atom below their measured enthalpies, and made volumes 5% too small, on average. Its competing phases and elements may have used any of our builds. Put on one zero, their energies agreed within 0.13 meV per atom in nine of ten, but about one magnetic run in fifty ended in another state."}, "notes": ["DFT took every step of the relaxation. No distortion of lower symmetry was looked for, except any that an order of spins or orbitals brings, so the crystal may be unstable against one.", "The hull is built from a list of measured and predicted phases of these elements, in the same method. Most of those were relaxed by a learned potential and then loosely by DFT, which in a few left the potential's cell as it was.", "The formula unit of a net moment is CoC₁₇O₅N₄H₁₃.", "In our tests the cohesive energies of 22 transition metals missed by 0.4 eV per atom on average, and a compound carries its elements' errors in proportion.", "The formation energy leaves out zero-point energy, which matters with so much hydrogen.", "An organic compound can lie far above the hull and still keep, since its bonds change only over high barriers.", "The groups are judged by their atoms' distances, and leave out bonds to metals.", "A label such as C1 counts that element's sites, in the structure's order.", "The formation energy is relative to ferromagnetic fcc Co (lower in r²SCAN+rVV10 than its usual form), graphite, O₂ molecules, N₂ molecules and H₂ molecules.", "Our list of phases has no other structure of this formula, so none was compared.", "Without a U, the gap in r²SCAN+rVV10 of a compound with moments on an open d shell can be several times too narrow.", "r²SCAN+rVV10 can choose the wrong magnetic order, or give one to a crystal that really has none."], "caution": "Some of these results are doubtful; see the notes after them.", "values": {"formation_energy_eV_per_atom": -0.263, "energy_above_hull_meV_per_atom": 210, "cohesive_energy_eV_per_atom": 5.26, "band_gap_eV": 2.31, "gap_is_direct": true, "least_direct_gap_eV": 2.31, "density_g_per_cm3": 1.65, "volume_Å3_per_atom": 10.38, "magnetic_order": "antiferromagnetic", "kind_of_order_is_decided_in_this_method": false, "net_moment_μB_per_formula_unit": 0.0, "covalent_groups_of_non_metals_per_formula_unit": {"C12H10N4": 2, "C10H2O8": 1, "H2O": 2}, "dimensions_of_bonding": 3, "is_polar": false, "nearest_neighbours_Å": {"O–H": 0.97, "C–H": 1.07, "C–O": 1.24, "C–N": 1.32, "C–C": 1.36, "Co–O": 1.93}, "neighbours": {"Co": "2 O at 1.93 and 1.96 Å and 2 N at 1.98 Å [CoO₂N₂ tetrahedron, angles 99 to 115°]", "C1, C2, C3 and C4": "1 H at 1.07 to 1.08 Å, 1 C at 1.36 Å and 1 N at 1.38 Å (C–C–N 106 to 109°)", "C5 and C8": "2 O at 1.24 to 1.28 Å (124 to 126° apart) and 1 C at 1.49 to 1.50 Å", "C6 and C7": "1 H at 1.08 Å and 2 N at 1.32 to 1.36 Å (N–C–N 110°)", "C9 and C13": "3 C at 1.39 to 1.50 Å", "C10, C14, C15, C16 and C17": "1 H at 1.08 Å and 2 C at 1.38 to 1.39 Å (C–C–C 119 to 122°)", "C11 and C12": "2 C at 1.39 Å and 1 N at 1.41 to 1.42 Å", "O1": "2 H at 0.97 Å (104° apart)", "O2 and O4": "1 C at 1.28 Å and 1 Co at 1.93 to 1.96 Å (C–O–Co 109 to 122°)", "O3 and O5": "1 C at 1.24 to 1.25 Å", "N1 and N2": "2 C at 1.32 to 1.38 Å (107° apart) and 1 Co at 1.98 Å", "N3 and N4": "3 C at 1.35 to 1.42 Å", "H1, H2, H5, H6, H7, H8, H9, H10, H11, H12 and H13": "1 C at 1.07 to 1.08 Å", "H3 and H4": "1 O at 0.97 Å, facing 1 O at 1.86 to 1.92 Å (O–H···O 164 to 165°)"}, "lowest_mixture_of_other_formulas": [{"formula": "NH4CH2O2N", "space_group": "Ibam", "share_of_atoms": 0.481, "formation_energy_eV_per_atom": -0.731, "structure_is_from": "the Materials Project"}, {"formula": "C", "share_of_atoms": 0.375}, {"formula": "(NH4)2CO3·H2O", "space_group": "Pnma", "share_of_atoms": 0.106, "formation_energy_eV_per_atom": -0.855, "structure_is_from": "OQMD"}, {"formula": "Co3O4", "space_group": "Fd-3m", "share_of_atoms": 0.022, "formation_energy_eV_per_atom": -1.409, "structure_is_from": "the Materials Project"}, {"formula": "Co", "share_of_atoms": 0.016}], "energy_above_that_mixture_meV_per_atom": 210}, "structure": {"cell": {"a": 9.479, "b": 10.021, "c": 10.424, "alpha": 63.4, "beta": 70.26, "gamma": 85.24}, "sites": [["Co", "2i", 0.1117, 0.4955, 0.2186], ["C", "2i", 0.0775, 0.1675, 0.3078], ["C", "2i", 0.0789, 0.7995, 0.9897], ["C", "2i", 0.1543, 0.0598, 0.2746], ["C", "2i", 0.1511, 0.9093, 0.8479], ["C", "2i", 0.1911, 0.5773, 0.5751], ["C", "2i", 0.2716, 0.2824, 0.105], ["C", "2i", 0.2899, 0.7163, 0.9018], ["C", "2i", 0.3389, 0.5062, 0.3068], ["C", "2i", 0.3496, 0.5347, 0.5326], ["C", "2i", 0.3599, 0.0564, 0.5339], ["C", "2i", 0.3893, 0.0656, 0.0718], ["C", "2i", 0.3943, 0.9288, 0.645], ["C", "2i", 0.4203, 0.507, 0.4064], ["C", "2i", 0.4302, 0.5266, 0.6247], ["C", "2i", 0.4305, 0.9262, 0.1585], ["C", "2i", 0.4574, 0.1391, 0.9144], ["C", "2i", 0.4656, 0.1271, 0.3892], ["O", "2i", 0.0519, 0.2251, 0.6514], ["O", "2i", 0.1012, 0.4758, 0.6987], ["O", "2i", 0.1592, 0.7045, 0.5003], ["O", "2i", 0.1957, 0.5055, 0.359], ["O", "2i", 0.4084, 0.5029, 0.1832], ["N", "2i", 0.152, 0.3059, 0.202], ["N", "2i", 0.1662, 0.6797, 0.0222], ["N", "2i", 0.2763, 0.1339, 0.1455], ["N", "2i", 0.2852, 0.8552, 0.7923], ["H", "2i", 0.0283, 0.2022, 0.929], ["H", "2i", 0.0258, 0.8419, 0.6025], ["H", "2i", 0.0109, 0.7332, 0.4123], ["H", "2i", 0.0865, 0.3113, 0.655], ["H", "2i", 0.1184, 1.0179, 0.7829], ["H", "2i", 0.1332, 0.9404, 0.3258], ["H", "2i", 0.2519, 0.1023, 0.5581], ["H", "2i", 0.3592, 0.3653, 0.012], ["H", "2i", 0.3824, 0.6469, 0.8917], ["H", "2i", 0.3768, 0.548, 0.7227], ["H", "2i", 0.3765, 0.8699, 0.2812], ["H", "2i", 0.4213, 0.2458, 0.8485], ["H", "2i", 0.4367, 0.2261, 0.3044]], "relaxed_in": "r²SCAN+rVV10", "before_relaxation": {"source": "a measured one from the Crystallography Open Database", "space_group": "P-1", "cell": {"a": 9.546, "b": 10.271, "c": 10.628, "alpha": 62.03, "beta": 68.68, "gamma": 83.38}, "sites": [["Co", "2i", 0.1176, 0.4925, 0.2246], ["C", "2i", 0.0801, 0.1744, 0.3031], ["C", "2i", 0.0885, 0.797, 0.9962], ["C", "2i", 0.153, 0.0683, 0.2695], ["C", "2i", 0.157, 0.9039, 0.8563], ["C", "2i", 0.1898, 0.5792, 0.5716], ["C", "2i", 0.2789, 0.2809, 0.1075], ["C", "2i", 0.2928, 0.7144, 0.9007], ["C", "2i", 0.3455, 0.5018, 0.311], ["C", "2i", 0.3494, 0.5344, 0.5313], ["C", "2i", 0.3582, 0.0502, 0.5374], ["C", "2i", 0.3921, 0.0668, 0.0707], ["C", "2i", 0.3965, 0.9269, 0.645], ["C", "2i", 0.4228, 0.5045, 0.4089], ["C", "2i", 0.4283, 0.5292, 0.6195], ["C", "2i", 0.4281, 0.9295, 0.1552], ["C", "2i", 0.4614, 0.1368, 0.9172], ["C", "2i", 0.4633, 0.123, 0.3925], ["O", "2i", 0.0492, 0.2224, 0.6555], ["O", "2i", 0.0971, 0.4807, 0.6946], ["O", "2i", 0.1602, 0.7037, 0.4949], ["O", "2i", 0.2021, 0.4971, 0.3633], ["O", "2i", 0.4182, 0.5004, 0.1891], ["N", "2i", 0.16, 0.3076, 0.2018], ["N", "2i", 0.1736, 0.6769, 0.0248], ["N", "2i", 0.2784, 0.1378, 0.1437], ["N", "2i", 0.2885, 0.8514, 0.7943], ["H", "2i", 0.0034, 0.197, 0.9358], ["H", "2i", 0.0105, 0.8404, 0.6172], ["H", "2i", 0.0138, 0.7413, 0.39], ["H", "2i", 0.1127, 0.2972, 0.6056], ["H", "2i", 0.1223, 0.9965, 0.8095], ["H", "2i", 0.1239, 0.968, 0.3214], ["H", "2i", 0.2624, 0.0844, 0.5619], ["H", "2i", 0.3533, 0.3521, 0.0265], ["H", "2i", 0.3708, 0.6533, 0.8882], ["H", "2i", 0.3792, 0.5491, 0.7012], ["H", "2i", 0.379, 0.8807, 0.2601], ["H", "2i", 0.4342, 0.2301, 0.8604], ["H", "2i", 0.4381, 0.2071, 0.3195]]}}, "measured": ["Measured at an unlisted temperature: a = 9.546 Å, b = 10.271 Å, c = 10.628 Å, α = 62.03°, β = 68.68° and γ = 83.38° (Li et al., CrystEngComm, 2011; COD 7210555). The relaxed volume is 2.9% smaller. In the measured cell, the relaxed fractional coordinates put every atom but H within 0.13 Å of its measured place, and every H within 0.58 Å. A measured place of H is often rough, above all where it was found with X-rays, which hardly see H and put it too near the atom that it is bonded to. One C atom's 2 nearest C in the measured crystal lie at a mean of 1.36 Å, and in the relaxed one the same atoms lie at a mean of 1.39 Å. Either the calculation or the measurement may be at fault, since published coordinates are often much less sure than the cell."], "notes_on_the_results": {"notes": ["The lowest orders that were compared lie within 1 meV per magnetic atom of each other, so in this method the crystal would order only below about 10 K, if at all, unless other pairs of spins couple more strongly.", "Started from a learned potential's guess instead, DFT ends with 16 of the 80 atoms over 0.15 Å from the places that are given, by up to 2.00 Å for H, in a cell that is strained by up to 2%. That is 13 meV higher for all 80 atoms together.", "The magnetic order is undecided, since the lowest states are too close to rank with confidence.", "The gap depends on the order: in r²SCAN+rVV10 and on the same k-points, another state, with a net moment of 3.0 μB per formula unit, has a gap that is 0.10 eV narrower.", "The band gap is direct, at the zone-boundary point k = (0.5, 0.5, 0.5). The valence bands are as high at the zone-boundary point k = (0, 0.5, 0.5), to within 0.01 eV. Here k is in the reciprocal axes of the conventional cell."]}, "run_times": {"relaxation_and_ground_state": ["The learned potential PET-OMat, first guess at the structure, which DFT may not use (80 atoms): 44 s on 4 vCPUs (AMD EPYC).", "r²SCAN+rVV10 single point, 42 runs: from 12 s (80 atoms, 8 k-points, light settings) to 28 s (160 atoms, 4 k-points, spin-polarised, light settings) on 16 vCPUs (AMD EPYC), summing to 15 min.", "r²SCAN+rVV10 relaxation, 8 runs (80 atoms, spin-polarised): from 22 s (12 k-points, 2 steps) to 2.0 min (60 k-points, 2 steps) on 16 vCPUs (AMD EPYC), summing to 10 min.", "r²SCAN+rVV10 single point with band energies, 2 runs (80 atoms, 60 k-points, spin-polarised): 81 s (bands at 37 k-points) and 1.7 min (bands at 14 k-points) on 16 vCPUs (AMD EPYC).", "Together these used 7.5 vCPU-hours."]}}